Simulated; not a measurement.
{"formula": "Au2InSb", "space_group": "Amm2", "property": "orbital make-up of the electronic states", "method": {"name": "r²SCAN, with Löwdin's projections of the states", "program": "our DFT code", "known_error": "In our tests on 61 crystals, our DFT code and VASP agreed within 0.05 eV on a centre and 1 point on a share nine times in ten, but another choice of orbitals often changes a share by 10 to 60% of itself, and typically moves a centre by 0.1 eV, or by 0.3 for an early metal's d and 0.7 for a metal's p."}, "notes": ["Our DFT code projects the states on free atoms' orbitals, made orthogonal by Löwdin's method, and our own script averages over energy, so counts and shares are approximate.", "A shell's centre is the mean energy of the middle 80% of its filled states, over all its element's atoms, and its marks are the means around their 10% and 90% points. Its count includes its share of the bonds, so a formally empty shell has one too.", "Energies are from the Fermi level, and states are counted down to −12 eV, or −17 for In 5s, In 5p, Sb 5s and Sb 5p. A shell may have gaps between its marks, so its centre is a mean and needn't be a level. Weight in a distant band can pull a mark far out, and the centre too.", "Densities of states are of both spins, and are converged to about 5%, except beside narrow peaks and in dips. Those at the Fermi level are averaged over about 0.1 eV, so beside a steep edge they take in its tail.", "The rest of the states lies in shells that aren't named, such as most elements' outer s, or in no orbital, as between the atoms. Most metals' empty p shells aren't projected on, so their neighbours' counts and shares take in part of that weight.", "These states are calculated without spin–orbit coupling, which would split Au 5d, In 5p and Sb 5p."], "structure": {"cell": {"a": 4.042, "b": 4.009, "c": 10.82}, "sites": [["Au", "2a", 0, 0, 0], ["Au", "2b", 0.5, 0, 0.1969], ["In", "2a", 0, 0, 0.738], ["Sb", "2b", 0.5, 0, 0.4539]], "relaxed_in": "r²SCAN", "starting_structure": "a calculated one from the Alexandria database"}, "values": {"filled_shells": {"Au 5d": {"electrons_per_atom": 9.6, "centre_eV": -4.94, "lower_mark_eV": -6.2, "upper_mark_eV": -3.5}, "In 5s": {"electrons_per_atom": 1.5, "centre_eV": -5.15, "lower_mark_eV": -8.0, "upper_mark_eV": -1.0}, "In 5p": {"electrons_per_atom": 2.0, "centre_eV": -3.92, "lower_mark_eV": null, "upper_mark_eV": -0.7}, "Sb 5s": {"electrons_per_atom": 1.8, "centre_eV": -9.15, "lower_mark_eV": -11.2, "upper_mark_eV": -2.4}, "Sb 5p": {"electrons_per_atom": 3.3, "centre_eV": -3.62, "lower_mark_eV": -6.9, "upper_mark_eV": -0.6}}, "states_at_the_fermi_level_per_eV_per_atom": 0.36, "mean_states_per_eV_per_atom_in_ranges_from_the_fermi_level": {"−1.5 to 0 eV": 0.39, "−0.3 to 0 eV": 0.39, "0 to 0.3 eV": 0.36, "0 to 1.5 eV": 0.37}, "shares_at_the_fermi_level_percent": {"Sb 5p": 37, "In 5p": 21, "Au 5d": 13, "In 5s": 10, "Sb 5s": 4, "the rest": 16}, "states_at_the_fermi_level_per_eV_per_atom_of_its_element": {"Au 5d": 0.095, "In 5s": 0.14, "In 5p": 0.3, "Sb 5s": 0.057, "Sb 5p": 0.54}}, "ground_state": {"method": "r²SCAN", "program": "our DFT code", "energy_above_hull_meV_per_atom": 57, "magnetic_order": "none"}, "notes_on_the_results": {"notes": ["Part of In 5p lies far down, among the s bands, which pull its lower mark down to −8.9 eV, so that isn't given as a value.", "Within 1.5 eV of the Fermi level the density of states, per eV and atom and averaged over about 0.1 eV, is highest (0.45) at −0.85 eV. Within 1.5 eV of the Fermi level it is lowest (0.33) at +1.40 eV.", "The remaining notes are on the crystal's structure and ground state.", "The crystal lies 57 meV per atom above another structure of this formula, one built by analogy with a form of Pt₂InSb, in space group P-6m2."]}, "run_times": {"this_property": ["Our DFT code, r²SCAN single point with density of states (4 atoms, 900 k-points, 5,184-point k-mesh for the density of states): 48 s on 16 vCPUs (Intel Xeon)."]}}